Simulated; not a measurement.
{"film": "amorphous In–Ga–Zn oxide (In:Ga:Zn = 1:4:1)", "defect": "an oxygen vacancy", "method": "Plane-wave PAW DFT in VASP 6.6.1, with the potentials In_d, Ga_d_GW, Zn, O and H, at 450 eV, in a periodic amorphous cell of about 72 metal atoms, made self-consistent at the one k-point (¼, ¼, ¼). Each run begins with a rough one in PBEsol, which in a charged cell gives a BRMIX warning, as it starts from neutral atoms. Every run is a single point at a structure that r²SCAN relaxed in our DFT code, in a cell that a learned potential had quenched. A defect's structure is a minimum from a search about one site. It needn't be the lowest there, nor its charge the stable one. The cell has one defect for about 100 O, and a uniform background cancels any charge. Its O are matched to the perfect film's by the least movement, which also names any vacant site, and a distance from the defect is from the nearest of that site and its H. r²SCAN and LAK are meta-GGAs, and HSE06 is a screened hybrid. A shift is a core electron's binding energy, as XPS sees it, less its element's mean in the perfect cell. An initial-state shift has no hole, and is that of the depth of r²SCAN's 1s level, for the metals too. A shift with the hole comes from the cost in total energy of taking an electron from one atom's O 1s, In 3d, Ga 2p or Zn 2p shell and out of the cell, while the valence electrons relax, without spin, and the atoms and the other core electrons are held. That cost less the 1s level's depth is set against its mean over eight O, or two atoms of that metal, drawn at random from the perfect cell, and the difference is added to the initial-state shift. A defect's cell is aligned with the perfect one on the levels of the half of the atoms that lie furthest from the defect. The atoms described are any hydroxyl's O, the nearest metal to any H on metal and, where electrons are trapped, the nearby metal or pair of metals whose spheres gain most s electrons in r²SCAN. Beside an H, those must also match the metals that hold the electrons in our DFT code. If that leaves no O or no metal, the most changed one is added, which is that within 4 Å whose 1s level the defect moves most, up or down. In, Ga and Zn count as bonded to O within 2.65, 2.35 and 2.5 Å, and to H within 2.45, 2.2 and 2.25, and H to O within 1.3.", "film's_making": "The film is modelled by 8 cubic, periodic and stoichiometric cells of 174 atoms, with no surface and no hydrogen of their own. A learned potential cooled each from a melt, at 10 K/ps from 1,900 to 700 K, at no pressure. r²SCAN relaxed the cells to zero pressure, though a cube keeps a shear stress of about 1 GPa, and aged them: it put a vacancy (neutral, and +2) or a proton at each O, or a hydride beside each metal atom, relaxed, undid that and relaxed again, and kept any form that was over 0.04 eV lower with no O–O or metal–metal bond. A wider search can still find lower ones. A sputtered or ALD film isn't made so, and its structure may differ.", "known_errors": "An initial-state shift can have the wrong sign beside a defect: in our first 450 or so defects, r²SCAN's hole added 0.4 to 1.0 eV at a hydroxyl, and took 0.3 to 1.0 eV from a metal with trapped electrons, 0.2 ± 0.1 from a hydride's metal and 0.1 ± 0.2 from an O beside a vacancy. Beside a charged defect that was alone, with no free carriers, the shifts would be roughly 0.2 eV higher for each positive charge and lower for each negative one, which can be 100% of them, and that isn't added. The few drawn atoms leave the zero of the shifts with a hole unsure by about 0.04 eV, or 8% of a shift of 0.5 eV. In five defects' cells, a cutoff of 600 eV or four k-points moved r²SCAN's shifts by at most 0.01 eV, or 2% of their mean size. Between gases, such shifts were within about 5% of those of PySCF with all electrons, though each metal had only two or three gases. No larger cell was tried, and no second code has repeated a film.", "lab_check": "Against hydroxyls' measured O 1s shifts in eight crystalline hydroxides and oxyhydroxides, r²SCAN's were 14% (0.16 eV) off on average, mostly too small, which passes our bar of 25%. LAK's and HSE06's were 12% off. In amorphous InGaZnO₄, ZnGa₂O₄ and ZnAl₂O₄, seven separations of O 1s from a metal's line, less the same in that metal's own oxide, were 92% (0.23 eV) off in r²SCAN, which misses that bar, though the sources themselves scatter by 0.1 to 0.3 eV. The shifts of metal–metal bonds in GaSe and InSe had the right sign and were 33% too small, but are too few for a test. No shift at a vacancy or a hydride was checked.", "series": "XPS shifts: oxygen vacancies in amorphous In–Ga–Zn oxide (In:Ga:Zn = 1:4:1)", "cell": {"name": "cell 3, site 134", "atoms_with_no_defect": "In12 Ga48 Zn12 O102", "side_Å": 12.95, "film's_density_g/cm³": 5.53}, "charge": "0", "metals_about_the_vacant_site_in_the_perfect_film": "InGaZn", "atoms_within_4_Å_of_the_defect_or_described_below,_by_their_numbers_in_this_cell,_xyz_in_Å": "the vacant site: 0.00 0.00 0.00; In 3: 1.77 -1.05 1.01; Zn 64: -2.16 0.81 -0.17; O 132: -0.98 2.01 0.87; Ga 22: 1.10 1.08 -2.05; Ga 25: -0.29 1.12 2.35; O 77: 0.37 -0.57 -2.55; O 96: -2.10 -0.74 -1.49; O 141: 1.50 0.94 2.04; O 146: 2.56 0.20 -0.92; O 76: -1.52 -0.21 2.69; Zn 63: -1.42 -2.00 2.04; Ga 27: -1.55 -2.48 -1.33; O 73: 1.51 2.72 -1.18; O 166: -0.62 1.67 -2.81; Ga 51: -1.41 -0.09 -3.14; Zn 62: 0.03 3.45 -0.12; O 102: -1.60 -3.06 0.40; O 123: 0.15 -3.22 -1.68; Zn 69: 3.16 1.93 -0.20; O 149: -3.82 0.26 0.72; O 158: 0.27 -2.96 2.55; O 104: -3.12 1.87 -1.65", "about_this_form": ["In r²SCAN this form's highest filled level lies over the conduction edge or within 0.3 eV of it, so in a larger cell the band may take its electrons.", "The film doesn't go back once this defect is undone, so its changes include a lasting rearrangement."], "atoms": [{"line": "O 1s of atom 77", "is": "the most changed O within 4 Å", "neighbours_(and_how_many_O_each_metal_has)": "Ga at 1.86 Å (5 O), Ga at 1.87 Å (5 O), Ga at 1.94 Å (5 O)", "from_the_defect_Å": 2.64, "in_the_perfect_film": "Ga at 1.83 Å (4 O), Ga at 1.92 Å (5 O), Ga at 1.94 Å (5 O)", "moved_from_there_Å": 1.33, "initial-state_shift_in_r²SCAN_eV": -0.76, "of_which_the_change_from_the_perfect_film_eV": -0.63, "shift_with_the_hole_eV": {"r²SCAN": -0.74, "LAK": -0.76, "HSE06": -0.76}}, {"line": "In 3d of atom 3", "is": "a metal with a share of the trapped electrons", "neighbours": "O at 2.25, 2.30, 2.35 and 2.44 Å; nearest metal Zn at 3.21 Å", "from_the_defect_Å": 2.29, "in_the_perfect_film": "O at 2.14, 2.19, 2.20, 2.23, 2.23 and 2.44 Å; nearest metal Ga at 3.29 Å", "moved_from_there_Å": 0.22, "s_electrons_gained_in_r²SCAN": 0.32, "initial-state_shift_in_r²SCAN_eV": -0.16, "of_which_the_change_from_the_perfect_film_eV": -0.45, "shift_with_the_hole_eV": {"r²SCAN": -1.21, "LAK": -1.15, "HSE06": -1.38}}], "other_atoms_within_4_Å": {"columns": "the atom (and its neighbours), its distance from the defect in Å, its initial-state shift in r²SCAN, and the change in that from the perfect film, in eV", "rows": ["Zn 64 (4 O) 2.31 0.09 -0.41", "O 132 (GaZn2) 2.40 0.07 0.15", "Ga 22 (5 O) 2.57 -0.23 -0.16", "Ga 25 (4 O) 2.62 -0.10 0.00", "O 96 (Ga2Zn, was Ga3Zn) 2.68 -0.05 0.11", "O 141 (InGa2) 2.70 -0.12 -0.27", "O 146 (InGa2Zn) 2.73 -0.18 -0.13", "O 76 (Ga2Zn, was Ga2Zn2) 3.10 0.08 -0.26", "Zn 63 (4 O) 3.19 -0.20 -0.24", "Ga 27 (4 O, was 5 O) 3.21 0.07 0.15", "O 73 (InGaZn2) 3.33 -0.22 -0.21", "O 166 (Ga3) 3.33 -0.28 -0.25", "Ga 51 (5 O) 3.44 -0.17 -0.10", "Zn 62 (4 O) 3.45 -0.15 -0.17", "O 102 (InGaZn) 3.48 -0.20 0.07", "O 123 (InGa2Zn) 3.63 0.10 -0.01", "Zn 69 (4 O) 3.71 -0.33 -0.27", "O 149 (GaZn2) 3.89 -0.26 0.12", "O 158 (InGaZn) 3.92 -0.47 -0.46", "O 104 (Ga2Zn, was Ga3) 4.00 -0.07 -0.14"]}, "initial-state_shifts_in_r²SCAN_of_the_cell's_101_O": {"mean_change_from_the_perfect_film_of_the_13_within_4_Å_eV": -0.15, "greatest_eV": {"here": 0.89, "at_the_same_sites_in_the_perfect_film": 0.74}, "number_over_+0.8_eV": {"here": 1, "at_the_same_sites_in_the_perfect_film": 0}}, "mean_seconds_for_one_hole_on_16_vCPUs,_with_the_last_two_starting_from_r²SCAN's_orbitals": {"the start in PBEsol": 280, "r²SCAN": 502, "LAK": 555, "HSE06": 2966}, "run_times": ["r²SCAN ground state, with core levels and field gradients, in VASP, 2 runs (173 to 174 atoms): 529 to 761 s each on 16 vCPUs (AMD EPYC, Intel Xeon).", "single points with a core hole in r²SCAN, then LAK, then HSE06, in VASP, 2 runs (173 atoms): 3,432 to 5,175 s each on 16 vCPUs (AMD EPYC, Intel Xeon).", "LAK ground state, with core levels and field gradients, in VASP (173 atoms): 867 s on 16 vCPUs (AMD EPYC).", "HSE06 ground state, with core levels and field gradients, in VASP (173 atoms): 3,170 s on 16 vCPUs (AMD EPYC)."]}